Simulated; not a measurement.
{"formula": "CaScIr", "space_group": "P4/nmm", "property": "Mössbauer parameters", "of": {"nucleus": "193Ir"}, "method": {"name": "r²SCAN", "program": "dft", "known_error": "These runs use's own PAW data, which differ from the ground state's."}, "notes": ["Spin–orbit coupling is left out, which can move the gradients at and beside Ir. In our tests it moved some heavy elements' by next to nothing, and Bi's in Bi₂Se₃ by over half."], "structure": {"origin_choice": 2, "cell": {"a": 4.365, "c": 7.334}, "sites": [["Ca", "2c", 0.25, 0.25, 0.3626], ["Sc", "2a", 0.75, 0.25, 0], ["Ir", "2c", 0.25, 0.25, 0.7886]], "relaxed_in": "r²SCAN", "starting_structure": "a calculated one from the Alexandria database"}, "values": {"sites": {"Ir": {"isomer_shift_mm_per_s": 2.66, "quadrupole_splitting_mm_per_s": 0.36, "Vzz_1e21_V_per_m2": 2.32, "asymmetry": 0, "Vzz_axis": "along c"}}}, "ground_state": {"method": "r²SCAN", "program": "dft", "energy_above_hull_meV_per_atom": 59, "magnetic_order": "none"}, "notes_on_the_results": {"notes": ["The parameters are for atoms at rest. Velocities are for the γ ray of 73 keV. The splitting has the sign of eQVzz, for the ground level's tabulated quadrupole moment Q of +751 mb (Stone, IAEA, INDC(NDS)-0833, 2021).", "By Löwdin's projections in the DFT code, Ir's d orbitals hold 8.32 electrons, and dxy + dx²−y² − (dxz + dyz)/2 − dz² is +0.01, with z along the axis of Vzz. These counts move charge from anions to cations, so they compare only between sites with like neighbours, and to about 0.03 electron. A positive imbalance makes Vzz more positive, but uneven p orbitals, which aren't counted, often outweigh it.", "The isomer shift is against Ir metal, from the density at the nucleus by a straight line that is fitted to the measured shifts of 7 sites. So few sites make the known error itself unsure, and five of them are complex ions, which we calculated in salts of our own choice.", "The remaining notes are on the crystal's structure and ground state.", "Spin–orbit coupling takes the ground state's density of states at the Fermi level from 0.33 to 0.23 per eV per atom."]}, "run_times": {"this_property": ["r²SCAN single point with electric field gradients (6 atoms, 2,704 k-points): 44 s on 4 vCPUs (Intel Xeon).", "r²SCAN single point with electric field gradients on a coarser k-mesh as a check (6 atoms, 1,440 k-points): 34 s on 4 vCPUs (Intel Xeon).", "r²SCAN single point (6 atoms, 640 k-points): 15 s on 4 vCPUs (AMD EPYC).", "Together these used 6.2 vCPU-minutes."]}}